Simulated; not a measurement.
{"formula": "Cu2Pt(NH3)2(CN)6", "space_group": "P-3m1", "property": "electric field gradients and quadrupole couplings", "method": {"name": "r²SCAN+rVV10", "program": "dft", "known_error": "In our tests on 74 crystals, 83 quadrupole couplings of various elements lay typically 10% from the measured ones, and within 25% four times in five, though small ones can be far off."}, "notes": ["The gradients are for atoms at rest. Vzz is the tensor's principal value of largest size. A coupling is the size of eQVzz/h, for the isotope's tabulated quadrupole moment Q (Stone, IAEA, INDC(NDS)-0833, 2021). A site's number counts its element's sites in the structure's order.", "Spin–orbit coupling is left out, which can move the gradients at and beside Pt. In our tests it moved some heavy elements' by next to nothing, and Bi's in Bi₂Se₃ by over half.", "Our tests had no ²H, and no ¹⁴N in a molecule. Where water or a CH₃, NH₃ or NH₄ group turns, a measured coupling is an average, and can be far smaller.", "The remaining notes are on the crystal's structure and ground state.", "The gap in r²SCAN+rVV10 is typically 20 to 30% too narrow, by our tests."], "caution": "The crystal's structure or ground state is in some doubt; see the notes after the results.", "values": {"sites": {"Cu": {"Vzz_1e21_V_per_m2": -1.17, "asymmetry": 0.0, "Vzz_axis": "along c (towards a neighbouring N)", "isotope": "63Cu", "quadrupole_coupling_size_MHz": 6.24, "highest_NQR_line_MHz": 3.12}, "Pt": {"Vzz_1e21_V_per_m2": null}, "C": {"Vzz_1e21_V_per_m2": -3.83, "asymmetry": 0.02}, "N1": {"Vzz_1e21_V_per_m2": -6.35, "asymmetry": 0.0, "isotope": "14N", "quadrupole_coupling_size_MHz": 3.14, "highest_NQR_line_MHz": 2.36}, "N2": {"Vzz_1e21_V_per_m2": -5.96, "asymmetry": 0.02, "isotope": "14N", "quadrupole_coupling_size_MHz": 2.94, "highest_NQR_line_MHz": 2.23}, "H": {"Vzz_1e21_V_per_m2": 3.65, "asymmetry": 0.1, "isotope": "2H", "quadrupole_coupling_size_MHz": 0.252, "highest_NQR_line_MHz": 0.196}}}, "structure": {"cell": {"a": 7.713, "c": 5.727}, "sites": [["Cu", "2d", "1/3", "2/3", 0.4195], ["Pt", "1a", 0, 0, 0], ["C", "6i", 0.1242, 0.8758, 0.1979], ["N", "2d", "1/3", "2/3", 0.7777], ["N", "6i", 0.1992, 0.8008, 0.2988], ["H", "6i", 0.4035, 0.5965, 0.8458]], "relaxed_in": "r²SCAN+rVV10", "starting_structure": "a calculated one from the Materials Cloud three-dimensional crystals database, as copied in the data set Massive Atomic Diversity"}, "ground_state": {"method": "r²SCAN+rVV10", "program": "dft", "energy_above_hull_meV_per_atom": 263, "magnetic_order": "none"}, "notes_on_the_results": {"notes": ["In 10²¹ V/m², Vzz comes out as +1.33 (asymmetry 0.00) at Pt. That isn't given as a value, since it's what is left of large parts that cancel, on which our codes have disagreed.", "By Löwdin's projections, Cu's d orbitals hold 9.66 electrons, and dxy + dx²−y² − (dxz + dyz)/2 − dz² is −0.03, with z along the axis of Vzz. These counts move charge from anions to cations, so they compare only between sites with like neighbours, and to about 0.03 electron. A positive imbalance makes Vzz more positive, but uneven p orbitals, which aren't counted, often outweigh it.", "The remaining notes are on the crystal's structure and ground state.", "The crystal's relaxation moved far from the starting structure."]}, "run_times": {"this_property": ["r²SCAN+rVV10 single point with electric field gradients (23 atoms, 175 k-points): 10 s on 16 vCPUs (AMD EPYC).", "r²SCAN+rVV10 single point (23 atoms, 175 k-points): 12 s on 16 vCPUs (AMD EPYC).", "Together these used 5.9 vCPU-minutes."]}}